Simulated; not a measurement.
{"material": "amorphous In₅₇Mg₃₀Al₁₃ oxide", "nominal_atomic_percent": {"Al": 5.53, "In": 24.26, "Mg": 12.77, "O": 57.45}, "how_its_cells_were_made": "The learned potential PET-MAD-S 1.6 cooled 6 melts of about 101 atoms (starting temperature 3000 to 3400 K) at 65 to 75 K/ps, with its pressure corrected to DFT's, to 45% of their starting temperature, and then to 300 K in a few ps. VASP, in r²SCAN+rVV10 without spin, then relaxed each glass's atoms and volume at 0 K. Springs kept the hot anions from pairing. So fast a quench leaves more disorder than a real glass has, and the composition may really crystallise or unmix.", "cell": "Number 6 of 6. One cell's values scatter about the glass's.", "atoms_in_the_cell": {"Al": 5, "In": 25, "Mg": 13, "O": 58}, "structure": {"method": "A learned potential's quench, last relaxed in r²SCAN+rVV10 by our DFT code.", "cubic_cell_side_angstrom": 10.875, "positions_angstrom": {"Al": [[8.42, 5.64, 3.22], [7.79, 1.61, 5.56], [4.84, 1.09, 9.94], [6.72, 6.24, 0.6], [3.52, 6.74, 4.57]], "In": [[3.05, 0.27, 6.95], [2.66, 7.29, 1.57], [0.55, 5.58, 6.09], [5.41, 8.78, 2.26], [3.45, 5.81, 7.61], [5.46, 2.77, 6.94], [2.07, 1.51, 1.56], [8.22, 10.55, 2.7], [9.69, 7.54, 0.79], [2.91, 9.66, 10.43], [5.8, 9.42, 5.11], [10.04, 2.33, 0.14], [5.01, 1.13, 2.4], [7.62, 2.89, 3.02], [0.23, 0.33, 4.65], [8.01, 4.79, 6.3], [5.62, 8.9, 8.35], [8.75, 8.15, 4.77], [9.83, 4.9, 9.04], [2.76, 3.36, 4.83], [8.98, 8.0, 8.59], [0.22, 10.63, 8.96], [1.07, 8.5, 6.71], [7.75, 10.73, 10.66], [2.25, 3.01, 8.53]], "Mg": [[6.35, 5.43, 8.53], [7.89, 2.18, 8.75], [0.16, 3.62, 3.3], [10.87, 2.48, 6.53], [0.98, 7.22, 9.65], [4.16, 6.06, 10.44], [8.39, 10.49, 7.22], [6.81, 3.41, 0.2], [1.45, 4.57, 0.16], [0.45, 7.06, 3.47], [0.24, 9.92, 1.5], [4.24, 4.27, 2.4], [2.74, 9.66, 3.59]], "O": [[9.2, 4.08, 3.46], [0.44, 6.68, 7.89], [10.69, 7.48, 5.32], [10.11, 9.52, 7.39], [9.44, 6.97, 2.82], [0.95, 5.17, 4.1], [4.77, 10.23, 9.71], [2.85, 4.87, 9.38], [7.33, 5.26, 1.92], [7.17, 3.71, 7.89], [6.38, 10.57, 1.41], [9.32, 0.9, 9.47], [7.51, 8.98, 6.28], [2.74, 7.56, 10.33], [0.5, 3.35, 9.64], [10.82, 5.87, 10.66], [0.68, 8.03, 1.64], [10.51, 8.62, 9.88], [5.93, 5.03, 10.42], [7.54, 9.57, 8.91], [6.51, 1.63, 10.09], [2.06, 9.65, 8.36], [9.46, 1.17, 5.96], [3.4, 9.3, 1.59], [7.95, 7.17, 10.64], [9.8, 9.84, 3.88], [8.65, 1.62, 1.58], [5.09, 4.8, 7.02], [4.67, 9.83, 6.79], [5.26, 7.14, 1.03], [7.18, 8.89, 3.48], [7.23, 0.97, 4.01], [7.92, 6.18, 4.83], [3.34, 2.52, 2.92], [8.6, 3.58, 10.17], [3.91, 1.9, 5.85], [7.14, 3.21, 5.19], [9.98, 4.19, 6.94], [1.19, 0.11, 0.01], [5.02, 6.97, 8.67], [7.06, 1.13, 7.09], [3.03, 5.27, 1.18], [9.19, 9.75, 1.03], [4.87, 7.78, 4.22], [2.03, 4.12, 6.73], [3.87, 1.28, 0.52], [1.84, 10.09, 5.47], [2.34, 7.65, 3.61], [0.68, 3.07, 1.45], [4.59, 10.46, 3.69], [1.31, 0.04, 2.81], [3.85, 5.06, 4.16], [0.79, 2.37, 4.7], [8.27, 6.15, 8.05], [5.86, 2.99, 1.95], [1.21, 1.34, 7.65], [4.05, 1.87, 8.56], [2.64, 6.98, 6.14]]}}, "density": {"method": "The volume that VASP's r²SCAN+rVV10 gave after the learned potential's quench.", "known_error": "It was 4% from the measured density (root mean square) in 45 oxide glasses and dense films.", "g_per_cm3": 5.49}, "thermal_conductivity": {"method": "Calculated by the harmonic theory of Allen and Feldman, in r²SCAN+rVV10 without spin, by our plane-wave PAW DFT code. That relaxed the cell's atoms again at its volume, to 0.003 eV/Å, and found its force constants by perturbation theory, at 500 eV and Γ. They were interpolated to 4×4×4 wavevectors, with the long-ranged forces of the Born charges. A mode's diffusivity sums its couplings to the others by the heat flux, and we gave that sum's delta function a Gaussian's standard deviation of 1.1 meV, which is four spacings of the lower half of the modes. The modes have Bose–Einstein statistics, and the structure is frozen at every temperature. Anharmonicity, the long free paths of sound waves, any electrons' heat and a film's interfaces are left out.", "known_error": "It usually reads low, and it failed its check on films. For about 55 bulk oxide glasses at room temperature, it gave a median 0.8 of the measured value, and 0.65 to 1.1 for eight in ten. About a quarter of those were measured as diffusivities, which we multiplied by our own heat capacities. For 19 oxide and nitride films the median was 0.8 too, but that range was 0.5 to 1.6, and it predicted the changes between one laboratory's films no better than assuming none. In–Zn and In–Ga–Zn oxides read 0.45 to 0.75, and no oxide of Hf or Zr could be checked. Other temperatures are nearly unchecked, and the cold values can be much lower still, as Si₃N₄'s was at 100 K.", "at_300_k_w_per_m_k": 0.791, "along_x_y_and_z_at_300_k_w_per_m_k": [0.821, 0.748, 0.802], "by_temperature_w_per_m_k": {"100 K": 0.411, "150 K": 0.561, "200 K": 0.667, "250 K": 0.74, "300 K": 0.791, "400 K": 0.851, "500 K": 0.884, "600 K": 0.903}}, "dielectric_response": {"method": "Perturbation theory in r²SCAN+rVV10 by our DFT code, on a shifted 2×2×2 mesh, with the ions' part from the harmonic modes at Γ. One soft mode can dominate that part in a cell.", "known_error": "These weren't themselves checked against measurements. In 356 oxide cells both constants were a median 2% above those of a method in VASP, whose static constant erred by about 25% against measured oxides. That one was 1.6 to 1.8 times too high for five of nine films with much La or Zr, and only 0.4 to 0.6 of the four highest measured constants, those of Nb₂O₅, SrTa₂O₆, LaLuO₃ and a bismuth borate.", "electronic_dielectric_constant": 3.81, "static_dielectric_constant": 13.8, "mean_born_charges_e": {"Al": 2.61, "In": 3.16, "Mg": 2.02, "O": -2.04}}, "run_times": ["r²SCAN+rVV10 relaxation, perturbation theory with a field and Allen–Feldman sums in our DFT code (101 atoms): 623 s on 16 vCPUs (AMD EPYC)."]}